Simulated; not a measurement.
{"formula": "IrPt", "space_group": "R-3m", "property": "barrier to an atom's migration", "of": {"atom": "Ir", "mechanism": "interstitial", "path": "the easiest"}, "method": {"name": "a search for hops in the learned potential PET-MAD, which gave no path to be calculated in r²SCAN", "program": "UPET 0.3.1 and ASE 3.30", "known_error": "For self-interstitials in our tests, plain r²SCAN was within 0.06 eV of the measured barrier in four pure metals, and 0.8 eV above it in platinum."}, "notes": ["The search ran in the learned potential PET-MAD, in a supercell of 64 atoms that repeats every 11.0 Å, with the crystal's lattice held. The interstitial and its saddles were then relaxed again in a cell of 256 atoms (15.6 Å), whose energies are given.", "Within one search, any second potential only recalculates the energies, with no atom moved, and its figures aren't given here.", "The values leave out spin–orbit coupling."], "caution": "The crystal's structure or ground state is in some doubt; see the notes after the results.", "values": {"barrier_eV": null}, "structure": {"cell": {"a": 2.752, "c": 26.999}, "sites": [["Ir", "6c", 0, 0, 0.1273], ["Pt", "6c", 0, 0, 0.3768]], "relaxed_in": "r²SCAN", "starting_structure": "a calculated one from the Alexandria database"}, "ground_state": {"method": "r²SCAN", "program": "dft", "energy_above_hull_meV_per_atom": 25, "magnetic_order": "none"}, "notes_on_the_results": {"notes": ["No barrier is given, since in the learned potential PET-MAD the extra Ir takes a site of Pt and pushes that atom out, which would then move on in its place.", "The interstitial can rest in several forms. Form A is a pair of Ir atoms 2.25 Å apart that share one Ir site. Form B, which is 0.02 eV higher, is at (0.00, 0.00, 0.25), with 3 Ir at 2.31 to 2.35 Å and 3 Pt at 2.39 to 2.43 Å. Form C, which is 0.41 eV higher, is at (0.00, 0.00, 0.00), with 6 Pt at 2.37 Å, 6 more Pt at 3.33 to 3.37 Å and 2 Ir at 3.37 to 3.43 Å.", "Energies are counted from the interstitial's lowest form. The interstitial's lowest hops are one from form A to form B, of 0.94 Å, with its saddle at 0.06 eV; one from form A to form A, in which 3 atoms move together, by 1.36, 1.31 and 1.31 Å, at 0.12 eV; one from form A to form A, in which 3 atoms move together, by 1.39, 1.31 and 1.31 Å, at 0.14 eV; one from form A to form B, in which 3 atoms move together, by 2.15, 1.89 and 1.31 Å, at 1.45 eV (1.77 in the smaller cell); one from form A to form B, in which 2 atoms move, but not in step, by 2.89 and 1.31 Å, at 1.59 eV. Of 40 candidate hops, 11 were followed to a saddle. The search dropped 5 of the 40 beforehand, for lying over about 5 eV halfway or for sliding to another resting place.", "As the potential relaxes them, without DFT, the hops that it followed to a saddle cross the crystal in the ab plane at 0.12 eV, which fails a check and may be far off. That figure doesn't count as a value. Halfway along, and roughly relaxed by the potential in the smaller cell, one hop whose saddle wasn't reached lies at 0.55 eV. The search broke down there, so that is no result. Every barrier, place, length and energy here, but the perfect crystal's, comes from structures that the learned potential relaxed and DFT didn't.", "The remaining notes are on the crystal's structure and ground state.", "Learned potentials relaxed some other structures of this formula and put them higher, and DFT didn't calculate them, so one may still be lower."]}, "run_times": {"this_property": ["The learned potential PET-MAD, relaxations and nudged elastic bands for an interstitial's hops, then single points of the smaller cell in PET-OMat (65 atoms, at least 11 paths, minima and saddles relaxed again with 257 atoms): 40 min on 16 vCPUs (AMD EPYC)."]}}